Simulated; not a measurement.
{"material": "amorphous Si₈₉B₁₁ oxide", "family": "silicate glasses and oxynitrides", "design": {"base": "Si", "second": "B", "second_percent": 11, "third": null, "third_percent": 0, "fourth": null, "fourth_percent": 0, "nitrogen": 0}, "nominal_atomic_percent": {"B": 3.74, "O": 66.04, "Si": 30.22}, "method": "One cell of this glass, which learned potentials quenched from the melt and DFT then relaxed. One cell's values scatter about the glass's. Springs kept the hot anions from pairing. So fast a quench leaves more disorder than a real glass has, and the composition may really crystallise or unmix. VASP then calculated the cells in r²SCAN+rVV10 at one k-point, without spin. A cell counts as relaxed if no force is over 0.15 eV/Å. A learned potential proposes how the ions follow a strain or a field, and directions in which it slides are pinned. That can leave one cell's modulus a fifth too high. The moduli are Voigt's averages, an upper bound. Neighbours are counted within 1.32 times the cation's usual distance to its three nearest anions, and their means are over the cations. The mean bond length averages each kind of bond's median. The formation energy is from the elements' crystals and molecules, whose runs had their own cutoff and k-meshes, with no correction. The electrons' responses are plain r²SCAN's. The spectrum is of independent electrons on a finer mesh, with the empty bands raised by HSE06's shift. Tauc's line is fitted where α is 30,000 to 200,000 per cm, and no gap is given where it ends well below the cells' lowest transitions. The index is at 633 nm, from ε∞ in a finite field, with that spectrum's dispersion.", "check_against_measurements": {"summary": "Against measurements on dense films and bulk glasses of oxides and oxynitrides, this method's mean error, and its root-mean-square error in a change, were: density 1% low and 5% (45 cases); Young's modulus 18% low and 21% (29 cases); index 1% high and 3% (34 cases); dielectric constant κ 3% low and 37% (76 cases); Tauc gap 13% low and 23% (31 cases, and 1 with no value). Over amorphous materials of all sorts, they were 1% high and 2% for 50 bond lengths, and 1% high and 13% for 53 coordination numbers. No formation energy or thermal conductivity was compared.", "properties": {"density": {"bar": "met", "least_change_taken_as_resolved": "12%"}, "Young's modulus": {"bar": "missed, with an error in a change of 21% (23% among films), against a bar of 11% and 64% for predicting no change", "least_change_taken_as_resolved": "26%"}, "refractive index": {"bar": "missed, with an error in a change of 4.1% among films, against a bar of 3.5% and 19% for predicting no change", "least_change_taken_as_resolved": "7%"}, "dielectric constant κ": {"bar": "missed, with an error in a change of 37% (45% among films), against a bar of 15% and 90% for predicting no change", "least_change_taken_as_resolved": "57%"}, "Tauc gap": {"bar": "missed, with an error in a change of 23%, against a bar of 9% and 39% for predicting no change", "least_change_taken_as_resolved": "26%"}, "mean bond length": {"bar": "missed, with an error in a change of 2.7% among films, against a bar of 2% and 22% for predicting no change", "least_change_taken_as_resolved": "4%"}, "mean coordination number": {"bar": "missed, with an error in a change of 13% (15% among films), against a bar of 10% and 69% for predicting no change", "least_change_taken_as_resolved": "17%"}}}, "atoms_in_the_cell": {"B": 4, "O": 66, "Si": 30}, "density_g_per_cm3": 2.2, "youngs_modulus_gpa": 64.247, "mean_coordination": 3.882, "mean_bond_length_angstrom": 1.598, "formation_energy_ev_per_atom": -2.907, "static_dielectric_constant": 3.7, "refractive_index": 1.464, "tauc_gap_ev": 8.339, "bulk_modulus_gpa": 40.13, "shear_modulus_gpa": 26.05, "electronic_dielectric_constant": 2.121, "hse06_gap_between_levels_at_gamma_ev": 7.347, "failures": [], "structure_from_the_learned_potential": {"cubic_cell_side_angstrom": 11.353, "positions_angstrom": {"B": [[3.876, 2.528, 5.423], [2.911, 5.744, 1.295], [7.931, 6.605, 6.523], [5.44, 8.121, 9.777]], "O": [[1.967, 9.039, 0.089], [7.9, 1.853, 10.105], [10.179, 0.653, 10.648], [3.989, 10.123, 1.237], [2.902, 4.641, 2.122], [1.521, 2.95, 9.199], [0.415, 8.89, 2.363], [6.177, 4.891, 8.918], [4.548, 0.096, 7.651], [6.348, 11.169, 9.419], [8.41, 6.03, 9.569], [0.552, 9.573, 4.913], [9.614, 9.096, 3.928], [9.718, 9.872, 9.089], [2.013, 0.275, 0.331], [3.637, 4.527, 9.546], [2.796, 2.769, 0.109], [7.144, 9.351, 4.538], [5.635, 5.662, 2.663], [6.269, 8.661, 10.729], [3.493, 3.491, 4.547], [5.299, 4.637, 0.148], [8.517, 0.469, 7.903], [8.886, 9.588, 6.51], [10.825, 9.736, 0.138], [7.106, 8.988, 1.873], [8.188, 5.285, 6.948], [10.771, 2.536, 4.04], [1.106, 8.788, 7.362], [0.206, 5.05, 10.068], [1.119, 1.958, 2.092], [1.347, 6.106, 6.663], [3.979, 1.212, 5.042], [2.303, 5.717, 0.09], [3.062, 10.58, 3.705], [7.103, 7.157, 7.506], [7.065, 6.33, 0.544], [4.169, 2.774, 6.731], [10.184, 2.963, 9.588], [8.426, 7.23, 5.436], [8.254, 10.398, 11.294], [10.63, 6.748, 7.547], [3.503, 6.091, 4.166], [9.45, 5.339, 0.461], [0.212, 7.207, 0.261], [2.267, 10.848, 6.311], [10.996, 10.96, 7.045], [1.47, 7.107, 9.239], [1.163, 4.566, 3.946], [3.998, 2.013, 9.239], [9.993, 4.54, 2.768], [3.556, 6.895, 1.681], [9.481, 2.719, 0.786], [3.705, 1.23, 2.091], [8.777, 7.974, 11.344], [7.5, 4.079, 1.758], [5.113, 8.168, 3.43], [11.206, 4.089, 7.566], [5.602, 10.799, 3.085], [10.949, 11.318, 3.148], [6.346, 1.979, 7.961], [1.45, 1.155, 4.576], [4.906, 6.87, 9.928], [3.726, 10.571, 10.02], [10.467, 5.012, 5.294], [5.081, 8.908, 8.708]], "Si": [[0.362, 1.378, 3.418], [9.414, 2.06, 10.655], [6.252, 9.314, 3.205], [8.488, 6.41, 11.127], [4.108, 11.064, 2.545], [0.518, 8.717, 0.749], [4.748, 1.721, 7.836], [2.977, 3.078, 9.883], [4.475, 6.754, 3.03], [1.07, 6.292, 10.587], [7.534, 8.998, 0.319], [2.407, 1.616, 1.157], [7.301, 1.015, 8.849], [2.758, 4.687, 3.757], [7.416, 5.746, 8.343], [0.854, 10.063, 6.424], [10.947, 4.154, 4.009], [2.708, 0.22, 4.935], [9.517, 10.569, 7.632], [2.929, 10.325, 0.028], [9.731, 10.464, 10.612], [9.113, 4.134, 1.483], [0.126, 3.758, 9.114], [0.859, 7.263, 7.748], [8.546, 8.832, 5.123], [6.336, 5.121, 1.317], [4.928, 10.514, 8.935], [11.166, 5.425, 6.682], [5.002, 5.255, 10.001], [11.055, 9.733, 3.554]]}}, "structure_relaxed_by_dft": {"cubic_cell_side_angstrom": 11.359, "positions_angstrom": {"B": [[3.872, 2.537, 5.431], [2.915, 5.743, 1.294], [7.94, 6.613, 6.532], [5.434, 8.125, 9.786]], "O": [[1.965, 9.044, 0.085], [7.907, 1.852, 10.115], [10.183, 0.643, 10.652], [3.994, 10.137, 1.233], [2.918, 4.639, 2.126], [1.521, 2.938, 9.203], [0.424, 8.895, 2.368], [6.19, 4.894, 8.943], [4.545, 0.101, 7.657], [6.356, 11.171, 9.415], [8.439, 6.038, 9.565], [0.549, 9.593, 4.922], [9.621, 9.103, 3.929], [9.725, 9.867, 9.091], [2.023, 0.276, 0.324], [3.633, 4.529, 9.548], [2.788, 2.779, 0.112], [7.147, 9.356, 4.54], [5.641, 5.696, 2.651], [6.263, 8.661, 10.741], [3.482, 3.498, 4.559], [5.278, 4.641, 0.157], [8.529, 0.468, 7.915], [8.904, 9.601, 6.507], [10.829, 9.729, 0.141], [7.103, 8.994, 1.874], [8.198, 5.285, 6.96], [10.779, 2.541, 4.045], [1.092, 8.796, 7.369], [0.213, 5.046, 10.067], [1.112, 1.959, 2.085], [1.355, 6.109, 6.67], [3.978, 1.218, 5.042], [2.305, 5.71, 0.088], [3.061, 10.586, 3.7], [7.109, 7.164, 7.525], [7.066, 6.316, 0.509], [4.164, 2.771, 6.747], [10.193, 2.955, 9.599], [8.44, 7.242, 5.448], [8.258, 10.397, 11.295], [10.639, 6.749, 7.559], [3.503, 6.101, 4.164], [9.459, 5.333, 0.454], [0.217, 7.201, 0.27], [2.276, 10.859, 6.316], [11.01, 10.98, 7.057], [1.468, 7.111, 9.248], [1.162, 4.572, 3.938], [4.006, 2.013, 9.26], [10.0, 4.545, 2.767], [3.547, 6.904, 1.68], [9.489, 2.716, 0.791], [3.701, 1.236, 2.092], [8.778, 7.974, 11.359], [7.502, 4.088, 1.755], [5.101, 8.194, 3.427], [11.215, 4.089, 7.57], [5.606, 10.818, 3.085], [10.954, 11.325, 3.143], [6.35, 1.983, 7.971], [1.45, 1.147, 4.57], [4.897, 6.873, 9.939], [3.735, 10.564, 10.023], [10.479, 5.022, 5.298], [5.091, 8.911, 8.707]], "Si": [[0.358, 1.382, 3.417], [9.422, 2.053, 10.667], [6.253, 9.33, 3.208], [8.502, 6.409, 11.126], [4.112, 11.076, 2.543], [0.522, 8.716, 0.753], [4.75, 1.725, 7.851], [2.976, 3.079, 9.891], [4.471, 6.776, 3.03], [1.073, 6.289, 10.595], [7.53, 8.999, 0.319], [2.404, 1.619, 1.157], [7.309, 1.017, 8.855], [2.759, 4.692, 3.76], [7.425, 5.749, 8.355], [0.86, 10.079, 6.433], [10.953, 4.162, 4.01], [2.713, 0.221, 4.935], [9.53, 10.576, 7.636], [2.932, 10.327, 0.023], [9.738, 10.457, 10.616], [9.117, 4.134, 1.484], [0.126, 3.75, 9.118], [0.863, 7.268, 7.755], [8.552, 8.841, 5.124], [6.334, 5.126, 1.312], [4.934, 10.516, 8.933], [11.177, 5.428, 6.689], [4.997, 5.259, 10.009], [11.063, 9.74, 3.556]]}}, "run_times": ["melt and quench on the learned potential PET-MAD-S 1.6 (with VASP's single points, to correct its pressure), 6 runs (98 to 103 atoms): 2,919 to 8,096 s each on 4 vCPUs (AMD EPYC, Intel Xeon).", "r²SCAN+rVV10 relaxation in VASP, 6 runs (98 to 103 atoms): 263 to 669 s each on 16 vCPUs (AMD EPYC, Intel Xeon).", "r²SCAN response to a field in VASP, 4 runs (100 to 103 atoms): 1,562 to 2,490 s each on 16 vCPUs (AMD EPYC).", "r²SCAN response to a field in VASP (again, by damped steps, as the Born charges had missed their sum rule), 4 runs (100 to 103 atoms): 1,241 to 2,941 s each on 16 vCPUs (AMD EPYC, Intel Xeon).", "r²SCAN+rVV10 force constants in VASP, 4 runs (100 to 103 atoms): 507 to 812 s each on 16 vCPUs (AMD EPYC, Intel Xeon).", "r²SCAN+rVV10 elastic constants in VASP, 6 runs (98 to 103 atoms): 708 to 1,563 s each on 16 vCPUs (AMD EPYC).", "HSE06 levels in VASP, 4 runs (100 to 103 atoms): 151 to 176 s each on 16 vCPUs (AMD EPYC, Intel Xeon).", "r²SCAN optical spectrum in VASP, 4 runs (100 to 103 atoms): 346 to 772 s each on 16 vCPUs (AMD EPYC, Intel Xeon)."]}